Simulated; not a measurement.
{"material": "amorphous Si₇₉Ca₂₁ oxide", "family": "silicate glasses and oxynitrides", "design": {"base": "Si", "second": "Ca", "second_percent": 21, "third": null, "third_percent": 0, "fourth": null, "fourth_percent": 0, "nitrogen": 0}, "nominal_atomic_percent": {"Ca": 7.53, "O": 64.16, "Si": 28.32}, "method": "One cell of this glass, which learned potentials quenched from the melt and DFT then relaxed. One cell's values scatter about the glass's. Springs kept the hot anions from pairing. So fast a quench leaves more disorder than a real glass has, and the composition may really crystallise or unmix. VASP then calculated the cells in r²SCAN+rVV10 at one k-point, without spin. A cell counts as relaxed if no force is over 0.15 eV/Å. A learned potential proposes how the ions follow a strain or a field, and directions in which it slides are pinned. That can leave one cell's modulus a fifth too high. The moduli are Voigt's averages, an upper bound. Neighbours are counted within 1.32 times the cation's usual distance to its three nearest anions, and their means are over the cations. The mean bond length averages each kind of bond's median. The formation energy is from the elements' crystals and molecules, whose runs had their own cutoff and k-meshes, with no correction. The electrons' responses are plain r²SCAN's. The spectrum is of independent electrons on a finer mesh, with the empty bands raised by HSE06's shift. Tauc's line is fitted where α is 30,000 to 200,000 per cm, and no gap is given where it ends well below the cells' lowest transitions. The index is at 633 nm, from ε∞ in a finite field, with that spectrum's dispersion.", "check_against_measurements": {"summary": "Against measurements on dense films and bulk glasses of oxides and oxynitrides, this method's mean error, and its root-mean-square error in a change, were: density 1% low and 5% (45 cases); Young's modulus 18% low and 21% (29 cases); index 1% high and 3% (34 cases); dielectric constant κ 3% low and 37% (76 cases); Tauc gap 13% low and 23% (31 cases, and 1 with no value). Over amorphous materials of all sorts, they were 1% high and 2% for 50 bond lengths, and 1% high and 13% for 53 coordination numbers. No formation energy or thermal conductivity was compared.", "properties": {"density": {"bar": "met", "least_change_taken_as_resolved": "12%"}, "Young's modulus": {"bar": "missed, with an error in a change of 21% (23% among films), against a bar of 11% and 64% for predicting no change", "least_change_taken_as_resolved": "26%"}, "refractive index": {"bar": "missed, with an error in a change of 4.1% among films, against a bar of 3.5% and 19% for predicting no change", "least_change_taken_as_resolved": "7%"}, "dielectric constant κ": {"bar": "missed, with an error in a change of 37% (45% among films), against a bar of 15% and 90% for predicting no change", "least_change_taken_as_resolved": "57%"}, "Tauc gap": {"bar": "missed, with an error in a change of 23%, against a bar of 9% and 39% for predicting no change", "least_change_taken_as_resolved": "26%"}, "mean bond length": {"bar": "missed, with an error in a change of 2.7% among films, against a bar of 2% and 22% for predicting no change", "least_change_taken_as_resolved": "4%"}, "mean coordination number": {"bar": "missed, with an error in a change of 13% (15% among films), against a bar of 10% and 69% for predicting no change", "least_change_taken_as_resolved": "17%"}}}, "atoms_in_the_cell": {"Ca": 8, "O": 64, "Si": 28}, "density_g_per_cm3": 2.401, "youngs_modulus_gpa": 69.513, "mean_coordination": 4.389, "mean_bond_length_angstrom": 1.834, "formation_energy_ev_per_atom": -3.076, "static_dielectric_constant": 5.204, "refractive_index": 1.522, "tauc_gap_ev": 7.019, "bulk_modulus_gpa": 41.856, "shear_modulus_gpa": 28.415, "electronic_dielectric_constant": 2.288, "hse06_gap_between_levels_at_gamma_ev": 6.005, "failures": [], "structure_from_the_learned_potential": {"cubic_cell_side_angstrom": 11.43, "positions_angstrom": {"Ca": [[0.439, 5.782, 11.208], [4.473, 7.463, 6.685], [2.201, 5.222, 3.562], [10.258, 5.521, 4.666], [9.523, 2.595, 9.784], [11.161, 0.429, 8.414], [3.004, 6.793, 9.448], [0.179, 2.803, 6.059]], "O": [[7.878, 9.149, 4.086], [3.721, 8.806, 8.469], [1.241, 9.395, 2.809], [8.704, 7.5, 8.711], [3.2, 2.524, 2.41], [1.797, 4.723, 9.904], [3.285, 4.38, 5.593], [2.313, 10.831, 4.725], [10.388, 3.007, 1.71], [8.676, 11.366, 4.983], [2.853, 2.332, 9.228], [7.046, 8.417, 10.518], [3.913, 9.247, 3.35], [2.316, 1.357, 0.164], [2.722, 6.364, 7.33], [2.977, 11.313, 2.21], [0.927, 7.576, 9.902], [4.53, 4.684, 2.218], [10.476, 9.6, 4.231], [1.441, 10.119, 8.965], [5.9, 7.575, 4.026], [0.237, 2.573, 9.107], [0.453, 3.711, 3.751], [10.264, 0.643, 10.679], [11.24, 9.656, 10.984], [5.634, 3.966, 9.377], [9.25, 7.17, 11.321], [4.987, 3.045, 4.294], [9.774, 4.074, 6.194], [3.563, 11.242, 9.742], [7.221, 5.819, 10.277], [10.493, 8.091, 2.078], [1.675, 3.874, 7.442], [9.903, 4.417, 11.042], [10.665, 9.238, 8.456], [0.882, 1.414, 2.395], [9.02, 9.176, 6.481], [8.375, 6.59, 4.597], [7.554, 3.592, 7.592], [7.436, 1.749, 0.046], [5.804, 2.371, 1.941], [5.198, 6.456, 8.617], [6.557, 1.638, 8.949], [10.304, 1.727, 4.059], [5.089, 2.879, 6.974], [8.068, 1.404, 2.734], [9.874, 5.639, 1.931], [0.886, 0.723, 6.535], [4.473, 7.206, 1.823], [3.464, 6.899, 4.388], [4.817, 1.671, 10.942], [8.228, 10.075, 8.862], [8.018, 2.378, 5.256], [9.528, 1.834, 7.495], [6.37, 10.983, 10.523], [2.356, 5.752, 1.196], [7.847, 7.421, 2.14], [7.978, 3.809, 1.512], [0.943, 5.533, 5.503], [3.116, 1.74, 5.612], [8.683, 10.15, 0.08], [3.213, 11.017, 7.161], [4.623, 5.712, 11.082], [10.551, 10.724, 1.762]], "Si": [[2.601, 10.17, 3.292], [7.358, 2.313, 1.593], [0.397, 9.031, 9.617], [3.351, 1.29, 10.348], [9.12, 8.954, 8.077], [6.157, 3.031, 8.176], [3.959, 5.817, 1.152], [9.034, 9.802, 4.969], [4.131, 2.989, 5.676], [9.504, 4.229, 1.13], [2.112, 5.169, 6.522], [7.507, 7.595, 3.761], [2.354, 1.291, 1.772], [3.051, 10.227, 8.575], [9.298, 7.152, 1.522], [8.722, 1.35, 4.229], [7.57, 9.939, 10.365], [5.679, 5.534, 9.797], [11.255, 2.486, 2.958], [1.601, 3.403, 9.036], [2.348, 0.354, 6.033], [11.056, 9.5, 2.71], [4.4, 7.692, 3.381], [10.2, 10.766, 0.147], [4.657, 3.151, 2.717], [8.73, 2.952, 6.64], [8.053, 7.187, 10.19], [6.262, 1.156, 10.474]]}}, "structure_relaxed_by_dft": {"cubic_cell_side_angstrom": 11.38, "positions_angstrom": {"Ca": [[0.453, 5.775, 11.205], [4.512, 7.462, 6.678], [2.189, 5.176, 3.526], [10.24, 5.528, 4.682], [9.486, 2.617, 9.708], [11.081, 0.393, 8.377], [3.029, 6.781, 9.421], [0.171, 2.77, 6.095]], "O": [[7.851, 9.093, 4.032], [3.763, 8.783, 8.456], [1.249, 9.384, 2.747], [8.661, 7.422, 8.66], [3.173, 2.559, 2.374], [1.785, 4.72, 9.879], [3.283, 4.397, 5.571], [2.303, 10.81, 4.668], [10.366, 2.999, 1.741], [8.596, 11.3, 4.986], [2.856, 2.359, 9.158], [6.99, 8.327, 10.477], [3.922, 9.229, 3.331], [2.261, 1.397, 0.142], [2.752, 6.387, 7.303], [3.014, 11.286, 2.157], [0.946, 7.539, 9.877], [4.557, 4.684, 2.214], [10.445, 9.573, 4.226], [1.445, 10.059, 8.903], [5.866, 7.522, 4.037], [0.236, 2.565, 9.014], [0.469, 3.67, 3.804], [10.171, 0.652, 10.611], [11.204, 9.639, 10.945], [5.583, 3.916, 9.346], [9.232, 7.135, 11.263], [4.956, 3.017, 4.278], [9.727, 4.066, 6.174], [3.539, 11.222, 9.692], [7.217, 5.729, 10.248], [10.444, 8.068, 2.078], [1.653, 3.928, 7.4], [9.882, 4.392, 11.002], [10.602, 9.186, 8.439], [0.889, 1.382, 2.421], [8.966, 9.099, 6.446], [8.345, 6.545, 4.565], [7.508, 3.568, 7.577], [7.399, 1.721, 0.034], [5.777, 2.336, 1.938], [5.229, 6.415, 8.567], [6.486, 1.58, 8.896], [10.253, 1.69, 4.073], [5.048, 2.843, 6.942], [8.041, 1.361, 2.712], [9.848, 5.616, 1.936], [0.855, 0.681, 6.516], [4.486, 7.207, 1.794], [3.417, 6.869, 4.33], [4.782, 1.674, 10.919], [8.147, 9.992, 8.817], [7.953, 2.382, 5.216], [9.474, 1.808, 7.431], [6.3, 10.897, 10.498], [2.364, 5.735, 1.204], [7.786, 7.359, 2.106], [7.946, 3.782, 1.513], [0.958, 5.608, 5.461], [3.039, 1.768, 5.594], [8.629, 10.076, 0.08], [3.216, 10.964, 7.106], [4.617, 5.685, 11.027], [10.472, 10.705, 1.762]], "Si": [[2.611, 10.149, 3.242], [7.328, 2.279, 1.581], [0.402, 8.989, 9.584], [3.321, 1.319, 10.293], [9.065, 8.886, 8.04], [6.111, 2.987, 8.143], [3.97, 5.808, 1.149], [8.988, 9.745, 4.943], [4.092, 2.985, 5.652], [9.476, 4.202, 1.141], [2.115, 5.212, 6.48], [7.465, 7.539, 3.73], [2.344, 1.306, 1.75], [3.056, 10.192, 8.53], [9.258, 7.122, 1.518], [8.666, 1.326, 4.22], [7.502, 9.856, 10.328], [5.673, 5.479, 9.755], [11.216, 2.456, 2.993], [1.591, 3.419, 8.98], [2.321, 0.348, 5.995], [11.01, 9.484, 2.697], [4.382, 7.669, 3.359], [10.131, 10.73, 0.145], [4.645, 3.146, 2.701], [8.673, 2.944, 6.599], [8.024, 7.114, 10.145], [6.211, 1.122, 10.434]]}}, "run_times": ["melt and quench on the learned potential PET-MAD-S 1.6 (with VASP's single points, to correct its pressure), 6 runs (98 to 100 atoms): 5,579 to 7,025 s each on 4 vCPUs (AMD EPYC).", "r²SCAN+rVV10 relaxation in VASP, 6 runs (98 to 100 atoms): 302 to 775 s each on 16 vCPUs (AMD EPYC, Intel Xeon).", "r²SCAN response to a field in VASP, 4 runs (98 to 100 atoms): 1,604 to 2,523 s each on 16 vCPUs (AMD EPYC, Intel Xeon).", "r²SCAN+rVV10 force constants in VASP, 4 runs (98 to 100 atoms): 427 to 807 s each on 16 vCPUs (AMD EPYC, Intel Xeon).", "r²SCAN+rVV10 elastic constants in VASP, with no result: 1,129 s on 16 vCPUs (AMD EPYC).", "HSE06 levels in VASP, 4 runs (98 to 100 atoms): 135 to 152 s each on 16 vCPUs (AMD EPYC, Intel Xeon).", "r²SCAN optical spectrum in VASP, 4 runs (98 to 100 atoms): 408 to 757 s each on 16 vCPUs (AMD EPYC).", "r²SCAN response to a field in VASP (again, by damped steps, as the Born charges had missed their sum rule) (100 atoms): 3,127 s on 16 vCPUs (AMD EPYC).", "r²SCAN+rVV10 elastic constants in VASP, 5 runs (98 to 100 atoms): 879 to 1,161 s each on 16 vCPUs (AMD EPYC, Intel Xeon)."]}